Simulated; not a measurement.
{"formula": "Li2MgPt2O6", "space_group": "C2/m", "property": "spin–orbit splittings at the band edges", "method": {"name": "r²SCAN with spin–orbit coupling", "program": "dft", "known_error": "In our tests on 11 semiconductors with no atom heavier than tellurium, r²SCAN's split-off energies were typically 5% under the measured ones (in Carrier and Wei, arXiv:cond-mat/0403409), while its gaps are usually too narrow, and its spin splittings have had only one test against measurement (Sakano et al., arXiv:1205.3005)."}, "notes": ["The bands, and so the gap, were made self-consistent with spin–orbit coupling, with no atom moved.", "The crystal has an inversion, which with time reversal keeps every level twofold, so no band's spins are split.", "Coordinates of k are in the reciprocal axes of the conventional cell.", "The remaining notes are on the crystal's structure and ground state.", "In our tests on compounds of Rh, Ir, Pd, Pt or Au with oxygen or a halogen, the gap in r²SCAN was typically 30 to 50% narrower than HSE06's, which may itself be too wide."], "structure": {"cell": {"a": 5.235, "b": 9.162, "c": 5.158, "beta": 110.84}, "sites": [["Li", "4g", 0, 0.1713, 0], ["Mg", "2c", 0, 0, 0.5], ["Pt", "4h", 0, 0.3356, 0.5], ["O", "4i", 0.2526, 0, 0.2824], ["O", "8j", 0.2454, 0.1755, 0.7208]], "relaxed_in": "r²SCAN", "starting_structure": "a calculated one from the Alexandria database"}, "values": {"r²SCAN_gap_without_the_coupling_eV": 2.43, "r²SCAN_gap_with_the_coupling_eV": 2.35, "valence_top_at": "zone-boundary point k = (0, 1, 0)", "conduction_bottom_at": "near k = (0.75, 0, −0.33)", "valence_spin_splitting_meV": 0, "valence_spin_splitting_coefficient_α_eV_Å": 0, "conduction_spin_splitting_meV": 0, "conduction_spin_splitting_coefficient_α_eV_Å": 0}, "ground_state": {"method": "r²SCAN", "program": "dft", "energy_above_hull_meV_per_atom": 38, "magnetic_order": "none"}, "notes_on_the_results": {"notes": ["Without the coupling, neither edge is a threefold level that lies clear of the other bands, so no split-off energy is given."]}, "run_times": {"this_property": ["r²SCAN+SOC single point with band energies (11 atoms, 100 k-points, with a search for the band edges over many further k-points): 11 s on 16 vCPUs (Intel Xeon)."]}}